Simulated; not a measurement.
{"formula": "Sr2RhTaO6", "space_group": "I4/m", "property": "large polarons", "method": {"name": "r²SCAN, by Fröhlich's model and Feynman's solution of it, from the band masses, the Born charges and the vibrations at Γ", "program": "dft", "known_error": "In our tests on six simple semiconductors and halides, the electrons' coupling lay within 20% of the value that follows from measurements in five (listed by Devreese, arXiv:cond-mat/0004497) and was half of it in CuCl (whose measured phonon we took from memory), and holes, edges of d or f bands and compounds of Pb, Bi or Po weren't tested."}, "notes": ["Spin–orbit coupling is left out. Where an edge is made of the levels of Ta, other than s levels, it can change that carrier's mass severalfold, and the other values change with the mass.", "Masses are in electron masses, at the polar phonons' energy from each band edge, and α is the Fröhlich coupling. The model leaves out short-range forces, which can trap a carrier whatever its α.", "Here k is in the reciprocal vectors of the cell that is given.", "The remaining notes are on the crystal's structure and ground state.", "In our tests on compounds of Rh, Ir, Pd, Pt or Au with oxygen or a halogen, the gap in r²SCAN was typically 30 to 50% narrower than HSE06's, which may itself be too wide."], "caution": "Some of these results are doubtful; see the notes after them.", "structure": {"cell": {"a": 5.593, "c": 8.001}, "sites": [["Sr", "4d", 0, 0.5, 0.25], ["Rh", "2a", 0, 0, 0], ["Ta", "2b", 0, 0, 0.5], ["O", "4e", 0, 0, 0.2534], ["O", "8h", 0.2157, 0.2913, 0]], "relaxed_in": "r²SCAN", "starting_structure": "a calculated one, made by putting other elements into a structure from the Materials Project or the Crystallography Open Database and relaxing it with the learned potential PET-OMat"}, "values": {"electron_frohlich_coupling": null, "electron_polaron_binding_meV": null, "electron_polaron_mass_m_e": null, "hole_frohlich_coupling": null, "hole_polaron_binding_meV": null, "hole_polaron_mass_m_e": null, "mean_longitudinal_polar_phonon_meV": null}, "ground_state": {"method": "r²SCAN", "program": "dft", "energy_above_hull_meV_per_atom": 0, "magnetic_order": "none"}, "notes_on_the_results": {"notes": ["A vibration at Γ is imaginary, at 38i cm⁻¹, so the crystal would distort. That vibration's kinetic energy is 94% O.", "ε∞ is 5.65. What follows is for the undistorted crystal, and leaves out any vibration that stays imaginary with the long wave's own field. By the others, 1/ε∞ − 1/ε₀, as a mean over directions, is 0.128. The longitudinal polar modes that screen most lie between 35 and 95 meV. Of all this, only ε∞ counts as a value.", "Electrons, at Γ: the conductivity mass is 0.49, and α uses ⟨√m⟩² = 0.60. Summed over the polar modes, α is 1.45, and with a mean phonon of 67 meV the length √(ħ/2mω) is 9.8 Å. The polaron is bound by 98.9 meV, and its mass is 0.71. With the band's anisotropy, the coupling is taken to add to the polaron's mass as α = 1.93 would in a round band. By direction and band, the masses run from about 0.31 to 2.6 or more, so one mass stands for them only roughly. At 0.79 Å⁻¹ from this edge the band is still within 0.02 eV of it, where even the heaviest fitted mass would put it 0.91 eV away. So the band is flatter along that way than the model takes it to be, or has another valley there, and these carriers' values are rough. None of these numbers for the electrons counts as a value, since the crystal would distort.", "Holes, at the zone-boundary point k = (0.5, 0.5, 0): the conductivity mass is 2.1, and α uses ⟨√m⟩² = 2.7. Summed over the polar modes, α is 3.12, and with a mean phonon of 66 meV the length √(ħ/2mω) is 4.6 Å. The polaron is bound by 215 meV, and its mass is 4.8. With the band's anisotropy, the coupling is taken to add to the polaron's mass as α = 3.75 would in a round band. By direction and band, the masses run from about 1.3 to 14 or more, so one mass stands for them only roughly. So heavy a carrier, with so short a length, may really be a small polaron, which this model doesn't describe. None of these numbers for the holes counts as a value, since the crystal would distort, and since in r²SCAN another valley at the zone-boundary point k = (0, 0, 1), or a flat stretch of the band, lies within 0.05 eV of their edge, and the model leaves that out."]}, "run_times": {"this_property": ["r²SCAN DFPT Γ-point phonons, permittivity and Born charges with their ground state (10 atoms, 5×5×5 k-mesh, further k-points of its own for the field's response): 26 s on 16 vCPUs (AMD EPYC).", "r²SCAN single point with band energies, 5 runs (10 atoms, 4×4×4 k-mesh): from 7 s (bands at 10 k-points) to 14 s (bands at 91 k-points) on 4 vCPUs (AMD EPYC), summing to 46 s.", "Together these used 10 vCPU-minutes."]}}